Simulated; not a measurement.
{"formula": "Co5RhGa6", "space_group": "Cmmm", "property": "electric field gradients and quadrupole couplings", "method": {"name": "r²SCAN", "program": "dft", "known_error": "In our tests on 74 crystals, none a known magnet or with a U, 83 quadrupole couplings lay typically 10% from the measured ones, but small ones can be far off, and in four salts with nearly degenerate d orbitals Fe's Mössbauer splittings were mostly 1.6 to 3 times too large."}, "notes": ["The gradients are for atoms at rest. Vzz is the tensor's principal value of largest size. A coupling is the size of eQVzz/h, for the isotope's tabulated quadrupole moment Q (Stone, IAEA, INDC(NDS)-0833, 2021). A site's number counts its element's sites in the structure's order.", "The gradients are those of the magnetic state, whose order, uneven filling of the orbitals or slight distortion can give a site a gradient or an asymmetry that the structure's symmetry forbids. Where it makes a site's atoms differ, the largest is given. An NQR line leaves out the hyperfine field of that order, which would split it.", "The remaining notes are on the crystal's structure and ground state.", "r²SCAN puts the magnetic metals Cr, Fe and Co too low in energy beside many of their compounds, so one that has been made can seem unstable, most of all where that element is among its competing phases.", "r²SCAN can give a metal moments that are too large, or that the real one lacks, and can choose the wrong order."], "caution": "Some of these results are doubtful; see the notes after them.", "values": {"sites": {"Co1": {"Vzz_1e21_V_per_m2": -2.19, "asymmetry": 0.15, "isotope": "59Co", "quadrupole_coupling_size_MHz": 22.3, "highest_NQR_line_MHz": 4.76}, "Co2": {"Vzz_1e21_V_per_m2": -1.32, "asymmetry": 0.08, "isotope": "59Co", "quadrupole_coupling_size_MHz": 13.4, "highest_NQR_line_MHz": 2.87}, "Co3": {"Vzz_1e21_V_per_m2": -0.77, "asymmetry": 0.24, "isotope": "59Co", "quadrupole_coupling_size_MHz": 7.82, "highest_NQR_line_MHz": 1.67}, "Rh": {"Vzz_1e21_V_per_m2": -1.53, "asymmetry": 0.16}, "Ga1": {"Vzz_1e21_V_per_m2": -1.01, "asymmetry": 0.04, "Vzz_axis": "along a", "isotope": "69Ga", "quadrupole_coupling_size_MHz": 4.18, "highest_NQR_line_MHz": 2.09}, "Ga2": {"Vzz_1e21_V_per_m2": -1.0, "asymmetry": 0.81, "Vzz_axis": "at 13° to its shortest bond (to Co)", "isotope": "69Ga", "quadrupole_coupling_size_MHz": 4.15, "highest_NQR_line_MHz": 2.29}}}, "structure": {"cell": {"a": 4.11, "b": 12.326, "c": 5.699}, "sites": [["Co", "2a", 0, 0, 0], ["Co", "4i", 0, 0.3332, 0], ["Co", "4j", 0, 0.3337, 0.5], ["Rh", "2d", 0, 0, 0.5], ["Ga", "4l", 0, 0.5, 0.2403], ["Ga", "8n", 0, 0.1698, 0.2458]], "relaxed_in": "r²SCAN", "starting_structure": "a calculated one from the Alexandria database"}, "ground_state": {"method": "r²SCAN", "program": "dft", "energy_above_hull_meV_per_atom": 10, "magnetic_order": "ferrimagnetic"}, "notes_on_the_results": {"notes": ["By Löwdin's projections, Ga1's p orbital along the axis of Vzz holds 0.80 electrons, and the two across it 0.79 each on average; Ga2's p orbital along the axis of Vzz holds 0.80 electrons, and the two across it 0.80 each on average. These counts move charge from anions to cations, so they compare only between sites with like neighbours, and to about 0.03 electron. In our tests an imbalance of under 0.2 electron followed the gradient poorly.", "At Co1, Co2, Co3 and Rh, a coarser mesh of k-points may change the gradient by up to a quarter, or by 0.04 × 10²¹ V/m² where it is small.", "Where the asymmetry is near 1, Vzz's sign and axis say little."]}, "run_times": {"this_property": ["r²SCAN single point with electric field gradients, 2 runs (12 atoms, spin-polarised): 68 s (576 k-points) and 1.7 min (1,344 k-points) on 16 vCPUs (AMD EPYC).", "r²SCAN single point (12 atoms, 576 k-points, spin-polarised): 74 s on 16 vCPUs (AMD EPYC).", "Together these used 65 vCPU-minutes."]}}